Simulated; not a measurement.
{"series": "the step H in the O vacancy + H on a nearby anion → the vacancy + H₂, in a cell of charge +2, at the O vacancy of amorphous Al₂O₃ in a stack of amorphous Al₂O₃ on amorphous InGaZn₄O₇, by its depth at interface 2, amorphous InGaZn₄O₇ over amorphous Al₂O₃", "what_changes": "its depth, and with it the local bonds and strain, which differ from site to site", "about": "These values are gathered from the members' own records, and the series may have further members that aren't given here. A pair of members is compared in the methods that have both. The methods disagree on it if two put it in opposite orders, each by more than any stated margin, and it's otherwise too close to tell if one is within that margin. Signs are counted likewise. A percentage is null where the mean size is within the margin. Agreement between methods doesn't show that they're right.", "quantities": [{"quantity": "the barrier from the start, in eV", "methods_and_checks": ["Plane-wave PAW DFT, with waves that fade out about a cutoff of 510 eV and end at 561, the one k-point (¼, ¼, ¼) and 0.01 eV of Gaussian smearing. A learned potential proposed each route, and r²SCAN and HSE06 each relaxed its ends and its elastic band, unless a member's note says otherwise. The other hybrids are single points on HSE06's path, and the other functionals on r²SCAN's. Each member has its own lowest route, so the partner atoms can differ, as well as what the series changes. A route has a start and an end. Each is this route's own local minimum, with the reactants or the products side by side, and their lowest form can lie well under it. Against 10 measured activation energies of H₂'s reaction with dangling bonds and of the H's loss, with zero-point terms, HSE06 was 0.35 eV off on average (16% of their size). That missed our marks, but beat predicting no change between like cases. The others' mean misses were: HISS 0.36 eV (17%), r²SCAN 0.39 eV (18%). At the Si and Ge of a channel, its barriers counted from H₂ in the gas were on average 0.33 eV too low (21%), and its energies to free an H atom 0.48 eV too high (18%). Some of the measured barriers count from H₂ dissolved in the oxide, which could move that first error by 0.1 eV (6%) either way. Those are all in Si, SiGe, SiC or SiO₂, and no other material's, passivant's or step's energy was checked."], "members": [{"member": "at a depth of 0.4 Å (O109, which was bonded to two Al and one In)", "note": "In HSE06 the path passes a well of at least 0.22 eV, so it is more than one step, and only one of its tops was climbed. In r²SCAN the program warned that an end may lie above its minimum, which would make the barrier from it too low. In r²SCAN the path from the end has to climb at least 0.26 eV out of a well past the top, which is more than its barrier. So no rate is given that way. In r²SCAN the path passes a well of at least 0.26 eV, so it is more than one step, and only one of its tops was climbed. The two paths differ in whether Zn42–O224 and Zn64–O90 change, so some of the functionals' spread may come from that.", "HSE06": 0.88, "HISS": 0.95, "r²SCAN": 0.83}, {"member": "at a depth of 1.3 Å (O135, which was bonded to two Al and one In)", "note": "In HSE06 and r²SCAN an atom over 5 Å away moves by over 0.4 Å between the ends, so the energies may include a change in the stack itself. In r²SCAN another route's start, with the reactants placed otherwise, lies 0.40 eV under this one's, so the barrier from there is that much higher. The two paths differ in whether Al174–O250 changes, so some of the functionals' spread may come from that.", "HISS": 0.7}, {"member": "at a depth of 2.1 Å (O129, which was bonded to three Al)", "note": "In r²SCAN another route's end, with the products placed otherwise, lies 1.11 eV under this one's, so the barrier from there is that much higher.", "HSE06": 1.42, "HISS": 1.37, "r²SCAN": 1.41}, {"member": "at a depth of 5.1 Å (O210, which was bonded to three Al)", "note": "In HSE06 and r²SCAN an atom over 5 Å away moves by over 0.4 Å between the ends, so the energies may include a change in the stack itself."}]}, {"quantity": "the reverse barrier, in eV", "methods_and_checks": ["Plane-wave PAW DFT, with waves that fade out about a cutoff of 510 eV and end at 561, the one k-point (¼, ¼, ¼) and 0.01 eV of Gaussian smearing. A learned potential proposed each route, and r²SCAN and HSE06 each relaxed its ends and its elastic band, unless a member's note says otherwise. The other hybrids are single points on HSE06's path, and the other functionals on r²SCAN's. Each member has its own lowest route, so the partner atoms can differ, as well as what the series changes. A route has a start and an end. Each is this route's own local minimum, with the reactants or the products side by side, and their lowest form can lie well under it. Against 10 measured activation energies of H₂'s reaction with dangling bonds and of the H's loss, with zero-point terms, HSE06 was 0.35 eV off on average (16% of their size). That missed our marks, but beat predicting no change between like cases. The others' mean misses were: HISS 0.36 eV (17%), r²SCAN 0.39 eV (18%). At the Si and Ge of a channel, its barriers counted from H₂ in the gas were on average 0.33 eV too low (21%), and its energies to free an H atom 0.48 eV too high (18%). Some of the measured barriers count from H₂ dissolved in the oxide, which could move that first error by 0.1 eV (6%) either way. Those are all in Si, SiGe, SiC or SiO₂, and no other material's, passivant's or step's energy was checked."], "members": [{"member": "at a depth of 0.4 Å (O109, which was bonded to two Al and one In)", "note": "In HSE06 the path passes a well of at least 0.22 eV, so it is more than one step, and only one of its tops was climbed. In r²SCAN the program warned that an end may lie above its minimum, which would make the barrier from it too low. In r²SCAN the path from the end has to climb at least 0.26 eV out of a well past the top, which is more than its barrier. So no rate is given that way. In r²SCAN the path passes a well of at least 0.26 eV, so it is more than one step, and only one of its tops was climbed. The two paths differ in whether Zn42–O224 and Zn64–O90 change, so some of the functionals' spread may come from that.", "HSE06": 0.12, "HISS": 0.22, "r²SCAN": 0.08}, {"member": "at a depth of 1.3 Å (O135, which was bonded to two Al and one In)", "note": "In HSE06 and r²SCAN an atom over 5 Å away moves by over 0.4 Å between the ends, so the energies may include a change in the stack itself. In r²SCAN another route's start, with the reactants placed otherwise, lies 0.40 eV under this one's, so the barrier from there is that much higher. The two paths differ in whether Al174–O250 changes, so some of the functionals' spread may come from that.", "HSE06": 1.04, "HISS": 1.2, "r²SCAN": 1.08}, {"member": "at a depth of 2.1 Å (O129, which was bonded to three Al)", "note": "In r²SCAN another route's end, with the products placed otherwise, lies 1.11 eV under this one's, so the barrier from there is that much higher.", "HSE06": 0.29, "HISS": 0.35, "r²SCAN": 0.26}, {"member": "at a depth of 5.1 Å (O210, which was bonded to three Al)", "note": "In HSE06 and r²SCAN an atom over 5 Å away moves by over 0.4 Å between the ends, so the energies may include a change in the stack itself.", "HSE06": 1.12, "HISS": 1.26, "r²SCAN": 1.02}], "agreement": {"margin": 0.05, "all methods": {"on_each_member's_sign": {"agree": 4, "disagree": 0}, "on_each_pair's_order": {"agree": 5, "disagree": 1}}, "HISS against HSE06": {"on_each_member's_sign": {"agree": 4, "disagree": 0}, "on_each_pair's_order": {"agree": 6, "disagree": 0}, "mean_difference": 0.115, "mean_absolute_difference_as_percent_of_the_mean_size": 17.9, "mean_absolute_difference_in_changes_between_members_as_percent_of_their_mean_size": 9.1}, "r²SCAN against HSE06": {"on_each_member's_sign": {"agree": 4, "disagree": 0}, "on_each_pair's_order": {"agree": 5, "disagree": 1}, "mean_difference": -0.0325, "mean_absolute_difference_as_percent_of_the_mean_size": 8.2, "mean_absolute_difference_in_changes_between_members_as_percent_of_their_mean_size": 11.5}}}, {"quantity": "the reaction energy, in eV", "methods_and_checks": ["Plane-wave PAW DFT, with waves that fade out about a cutoff of 510 eV and end at 561, the one k-point (¼, ¼, ¼) and 0.01 eV of Gaussian smearing. A learned potential proposed each route, and r²SCAN and HSE06 each relaxed its ends and its elastic band, unless a member's note says otherwise. The other hybrids are single points on HSE06's path, and the other functionals on r²SCAN's. Each member has its own lowest route, so the partner atoms can differ, as well as what the series changes. A route has a start and an end. Each is this route's own local minimum, with the reactants or the products side by side, and their lowest form can lie well under it. Against 10 measured activation energies of H₂'s reaction with dangling bonds and of the H's loss, with zero-point terms, HSE06 was 0.35 eV off on average (16% of their size). That missed our marks, but beat predicting no change between like cases. The others' mean misses were: HISS 0.36 eV (17%), r²SCAN 0.39 eV (18%). At the Si and Ge of a channel, its barriers counted from H₂ in the gas were on average 0.33 eV too low (21%), and its energies to free an H atom 0.48 eV too high (18%). Some of the measured barriers count from H₂ dissolved in the oxide, which could move that first error by 0.1 eV (6%) either way. Those are all in Si, SiGe, SiC or SiO₂, and no other material's, passivant's or step's energy was checked."], "members": [{"member": "at a depth of 0.4 Å (O109, which was bonded to two Al and one In)", "note": "In HSE06 the path passes a well of at least 0.22 eV, so it is more than one step, and only one of its tops was climbed. In r²SCAN the program warned that an end may lie above its minimum, which would make the barrier from it too low. In r²SCAN the path from the end has to climb at least 0.26 eV out of a well past the top, which is more than its barrier. So no rate is given that way. In r²SCAN the path passes a well of at least 0.26 eV, so it is more than one step, and only one of its tops was climbed. The two paths differ in whether Zn42–O224 and Zn64–O90 change, so some of the functionals' spread may come from that.", "HSE06": 0.76, "HISS": 0.73, "r²SCAN": 0.75}, {"member": "at a depth of 1.3 Å (O135, which was bonded to two Al and one In)", "note": "In HSE06 and r²SCAN an atom over 5 Å away moves by over 0.4 Å between the ends, so the energies may include a change in the stack itself. In r²SCAN another route's start, with the reactants placed otherwise, lies 0.40 eV under this one's, so the barrier from there is that much higher. The two paths differ in whether Al174–O250 changes, so some of the functionals' spread may come from that.", "HISS": -0.5}, {"member": "at a depth of 2.1 Å (O129, which was bonded to three Al)", "note": "In r²SCAN another route's end, with the products placed otherwise, lies 1.11 eV under this one's, so the barrier from there is that much higher.", "HSE06": 1.13, "HISS": 1.02}, {"member": "at a depth of 5.1 Å (O210, which was bonded to three Al)", "note": "In HSE06 and r²SCAN an atom over 5 Å away moves by over 0.4 Å between the ends, so the energies may include a change in the stack itself.", "HISS": 0.1}]}]}